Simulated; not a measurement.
{"formula": "ErNiIn", "space_group": "P-62m", "property": "optical response and colour of a metal", "method": {"name": "r²SCAN", "program": "our DFT code", "known_error": "In our tests on 21 metals, its reflectance near 633 nm missed the measured one by 4 percentage points in the median, but by 19 to 28 in copper, TiN and AuAl₂, and in an earlier test by 38 in VN."}, "notes": ["The spectrum is that of independent particles, without local fields or spin–orbit coupling. The free electrons' damping isn't calculated, but taken as 0.1 eV. The transitions between bands are smeared by 0.1 eV, and their lifetimes, which would smooth peaks and dips, are left out.", "A reflectance is a flat surface's at normal incidence, and the colour is that of its mirror reflection in daylight. They and ε are means over polarisations. The film is free-standing and has that mean ε, and the sunlight is AM1.5G. The sphere is far smaller than the wavelength, and a value for a range is a mean over photon energy. The dip is the lowest clear local minimum from 390 to 750 nm, and its place is only rough.", "The 4f electrons of Er are held in the core, so every transition from or to them is missing.", "The lowest plasmon is taken as the first energy at which ε₁ rises through zero with an ε₂ under 2, or under 5 if that zero is sharp. The strongest peak of energy loss can lie far higher. Over 8 eV ε₁ often grazes zero, so the plasmon can be many eV wide, and another zero could have counted. Its energy hasn't been tested against measurement.", "The remaining notes are on the crystal's structure and ground state.", "Er is calculated as trivalent, with its 4f electrons held in the core, so their moment and levels are left out. Its PAW file is pslibrary's, regenerated with an added f projector that was set by agreement with VASP."], "structure": {"cell": {"a": 7.375, "c": 3.708}, "sites": [["Er", "3f", 0.4104, 0, 0], ["Ni", "1a", 0, 0, 0], ["Ni", "2d", "1/3", "2/3", 0.5], ["In", "3g", 0.7445, 0, 0.5]], "relaxed_in": "r²SCAN", "starting_structure": "a calculated one from the Materials Project"}, "values": {"unscreened_plasma_energy_of_free_electrons_eV": 3.88, "least_unscreened_plasma_energy_over_polarisations_eV": 3.12, "polarisation_of_plasmon_and_onset": "along c", "lowest_plasmon_eV": 14.03, "interband_onset_eV": null, "reflectance_percent": {"450 nm": 48, "550 nm": 53, "633 nm": 50, "650 nm": 51}, "permittivity_at_633_nm": {"ε1": 1.7, "ε2": 18}, "dip_in_reflectance": {"wavelength_nm": 460, "reflectance_percent": 48}, "interband_ε2": {"0.5 eV": 36, "0.75 eV": 33, "1 eV": 35, "1.25 eV": 22, "1.5 eV": 19, "2 eV": 17, "3 eV": 15, "5 eV": 6.2}, "colour_CIELAB": {"L*": 78, "a*": -5, "b*": 3, "C*": 6}, "sunlight_absorbed_by_an_opaque_piece_percent": 43, "daylight_through_a_10_nm_film_percent": 23, "width_of_hyperbolic_range_eV": 0.0, "absorption_of_a_small_sphere_in_water_um2_per_um3": {"400 to 700 nm": 15, "700 to 1350 nm": 6.4}, "mean_interband_ε2_from_800_to_2500_nm": 28}, "ground_state": {"method": "r²SCAN", "program": "our DFT code", "energy_above_hull_meV_per_atom": 6, "magnetic_order_without_4f_moments": "none"}, "notes_on_the_results": {"notes": ["The free electrons' plasma energy is 3.88 eV (3.1 across c and 5.1 along c). The plasmon is given for light polarised along c, where the crystal conducts best. That polarisation's ε₁ first rises through zero at 1.38 eV, but with an ε₂ of 19 that is too damped to count as a plasmon. The lowest zero that is sharp, or has little loss, is the plasmon at 14.03 eV.", "For light polarised along c, the ε₂ of the transitions between bands is already over 1 at 0.3 eV, the lowest energy that is looked at, so no onset is given. A clear window, in which it stays under 1 just above the plasmon, is looked for only where the plasmon lies under 5 eV.", "At 633 nm, by axis, ε is 3.1 + 17i across c and −0.99 + 21i along c. Depending on the polarisation, it reflects 48% across c and 55% along c, a contrast of 7 points.", "The absorption of a small sphere of it in water has no strong, clear peak between 0.5 and 5 eV, but rises to 84 μm² per μm³ by 5 eV. The sphere's plasmon needs ε₁ near −3.5 and a small ε₂.", "From 1.91 eV to 2.33 eV, ε₁ is negative for one polarisation and positive for another, and that is the widest of several such stretches. But to count as hyperbolic it has to be larger in size than ε₂ in both, and no such range is 0.05 eV wide. Within that stretch it comes nearest at 2.27 eV, where ε is 3.6 + 23i across c and −2.5 + 17i along c."]}, "run_times": {"this_property": ["Our DFT code, r²SCAN single point with independent-particle optics (9 atoms, 432 k-points, 81 empty bands): 34 min on 4 vCPUs (AMD EPYC)."]}}